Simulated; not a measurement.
{"formula": "Sr2EuCu2GaO7", "space_group": "Ima2", "property": "orbital make-up of the electronic states", "method": {"name": "r²SCAN+U (U = 3 eV on Cu), with Löwdin's projections of the states", "program": "our DFT code", "known_error": "In our tests on eleven compounds of Cr to Ni, VASP's U, which acts on other orbitals than our DFT code's, gave the d states 1 to 9 points more of the valence edge, in one made the lowest empty state another band's, and moved the d states' centre up by up to 0.4 eV and the anion's p down by up to 0.6 in the five where those were compared, while another choice of orbitals often changes a share by 10 to 60% of itself."}, "notes": ["Our DFT code projects the states on free atoms' orbitals, made orthogonal by Löwdin's method, and our own script averages over energy, so counts and shares are approximate.", "A shell's centre is the mean energy of the middle 80% of its filled states, over all its element's atoms, and its marks are the means around their 10% and 90% points. Its count includes its share of the bonds, so a formally empty shell has one too.", "What a shell has below the lowest energy that is counted, as in the 2s bands of N, O and F, is left out, so its count can be short.", "Energies are from the valence-band top, and states are counted down to −12 eV, or −17 for Ga 4s. A shell may have gaps between its marks, so its centre is a mean and needn't be a level. Weight in a distant band can pull a mark far out, and the centre too.", "The U lowers the filled states of the shell that it acts on and raises the empty ones, so these figures depend on its size.", "The shares of the highest filled and the lowest empty state are means over any states that are degenerate with them. Those within 0.3 eV can differ, since a flatter band nearby can outweigh that state.", "The rest of the states lies in shells that aren't named, such as most elements' outer s, or in no orbital, as between the atoms. Most metals' empty p shells aren't projected on, so their neighbours' counts and shares take in part of that weight.", "The empty d shell of Sr is projected on for the shares, and not for the counts.", "The d shells of Sr and Eu are wide enough to take in part of the neighbours' states, so their weight in the filled states can be too high.", "These states are calculated without spin–orbit coupling, which would split Eu 4f.", "The remaining notes are on the crystal's structure and ground state.", "r²SCAN puts Eu's filled 4f levels too high, which narrows the gap of a compound of divalent Eu or closes it, and its volume can be 5% too small. It also binds trivalent Eu too weakly, by about 0.6 eV for each Eu atom beyond its usual error, in our test against measurement.", "Beside the open 4f shell of trivalent Ce, Eu or Yb, the gap in r²SCAN+U usually opens at the 4f levels, and was 4 to 8 times too narrow in our tests on five oxides.", "r²SCAN+U can choose the wrong magnetic order, or give one to a crystal that really has none."], "caution": "The crystal's structure or ground state is in some doubt; see the notes after the results.", "values": {"filled_shells": {"Eu 5d": {"electrons_per_atom": 1.2, "centre_eV": -3.37, "lower_mark_eV": -5.6, "upper_mark_eV": -1.5}, "Eu 4f": {"electrons_per_atom": 6.3, "centre_eV": -1.09, "lower_mark_eV": -1.8, "upper_mark_eV": -0.4}, "Cu 3d": {"electrons_per_atom": 9.2, "centre_eV": -3.76, "lower_mark_eV": -5.6, "upper_mark_eV": -1.4}, "Ga 4s": {"electrons_per_atom": 0.5, "centre_eV": -5.59, "lower_mark_eV": -7.5, "upper_mark_eV": -3.6}, "Ga 4p": {"electrons_per_atom": 0.8, "centre_eV": -3.22, "lower_mark_eV": -4.5, "upper_mark_eV": -1.7}, "O 2p": {"electrons_per_atom": 5.1, "centre_eV": -2.43, "lower_mark_eV": -5.2, "upper_mark_eV": -0.9}}, "shares_within_0.3_eV_of_the_valence_band_top_percent": {"O 2p": 47, "Eu 4f": 40, "Cu 3d": 9, "the rest": 3}, "shares_within_0.3_eV_of_the_conduction_band_bottom_percent": {"Eu 4f": 79, "O 2p": 17, "Cu 3d": 1, "Sr 4d": 1, "the rest": 2}, "shares_of_the_highest_filled_state_percent": {"O 2p": 60, "Eu 4f": 23, "Cu 3d": 14, "the rest": 3}, "shares_of_the_lowest_empty_state_percent": {"Eu 4f": 83, "O 2p": 14, "Cu 3d": 1, "the rest": 2}, "other_spins_edge_below_the_valence_band_top_eV": 0.08, "other_spins_edge_above_the_conduction_band_bottom_eV": 0.62, "top_and_bottom_have_opposite_spins": false}, "structure": {"cell": {"a": 22.903, "b": 5.513, "c": 5.41}, "sites": [["Sr", "8c", 0.1514, 0.0163, 0], ["Eu", "4a", 0, 0, 0.0032], ["Cu", "8c", 0.0746, 0.5009, 0.0035], ["Ga", "4b", 0.25, 0.5702, 0.9628], ["O", "4b", 0.25, 0.6216, 0.6159], ["O", "8c", 0.064, 0.2483, 0.2522], ["O", "8c", 0.0668, 0.7504, 0.7541], ["O", "8c", 0.1767, 0.0453, 0.5272]], "relaxed_in": "r²SCAN+U (U = 3 eV on Cu)", "starting_structure": "a calculated one from the Materials Project"}, "ground_state": {"method": "r²SCAN+U", "program": "our DFT code", "energy_above_hull_meV_per_atom": 0, "magnetic_order": "ferrimagnetic", "kind_of_order_is_decided_in_this_method": false}, "notes_on_the_results": {"notes": ["The remaining notes are on the crystal's structure and ground state.", "Its Eu has a moment of about 6 μB, which marks it as trivalent, or nearly so. The real trivalent ion has no moment in its ground state, since its orbital moment, which is left out here, cancels its spin. r²SCAN+U also puts its one empty majority-spin 4f level at or just above the Fermi level, which closes any real gap or makes it far too narrow.", "The magnetic order is undecided, since the lowest states are too close to rank with confidence.", "The electrons with a U may settle in several states, and this is the lowest that a search found in this cell."]}, "run_times": {"this_property": ["Our DFT code, r²SCAN+U single point with density of states, 2 runs (26 atoms, 6×6×6 k-mesh, 11×11×11 k-mesh for the density of states, spin-polarised): 13 to 16 min each on 16 vCPUs (AMD EPYC).", "Of these, the runs added for the analysis of the shells (methods run: r²SCAN+U) used 4.1 vCPU-hours.", "Of these, the runs added for the analysis of the band edges (methods run: r²SCAN+U) used 3.4 vCPU-hours.", "A calculation may also rest on runs that weren't added for it."]}}